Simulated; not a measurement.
{"formula": "AgScP2S6", "space_group": "P-31c", "property": "lattice thermal conductivity", "of": {"temperature_K": 600}, "method": {"name": "the phonons' Boltzmann equation with three-phonon, four-phonon and isotope scattering, and wave-like tunnelling between branches, on forces from r²SCAN+rVV10", "program": "The DFT code, phono3py 4.13 and FourPhonon 1.3, with our own scripts for the force constants", "known_error": "In our tests near 300 K, some in PBEsol, crystals that were too anharmonic for this method or had imaginary modes came out at 0.3 to 4 times the measured value."}, "notes": ["Wavevectors q are in the reciprocal axes of the conventional cell.", "The remaining notes are on the crystal's structure and ground state.", "r²SCAN+rVV10 puts Cu's and Ag's filled d levels too high, so such a compound's gap is typically 0.6 to 1.1 eV too narrow, and can close."], "caution": "Some of these results are doubtful; see the notes after them.", "values": {"conductivity_W_per_m_K": null}, "structure": {"cell": {"a": 6.163, "c": 12.914}, "sites": [["Ag", "2c", "1/3", "2/3", 0.25], ["Sc", "2a", 0, 0, 0.25], ["P", "4f", "1/3", "2/3", 0.6644], ["S", "12i", 0.0303, 0.3383, 0.6209]], "relaxed_in": "r²SCAN+rVV10", "starting_structure": "a measured one from the Crystallography Open Database"}, "ground_state": {"method": "r²SCAN+rVV10", "program": "dft", "energy_above_hull_meV_per_atom": 0, "magnetic_order": "none"}, "notes_on_the_results": {"notes": ["The conductivity isn't settled, since at 600 K the calculated widths of its phonons are on average 25.4% of their frequencies, counting none as over 100%, and we trust this perturbation theory only up to 8%. Without four-phonon scattering, whose calculated rates are unsure once they are so high, the mean width would be 13.5%. The fitted force constants give no imaginary phonon.", "Much of the heat would pass by tunnelling between modes, which this method overestimates in a crystal of weakly bound layers, chains or molecules. The solution itself came to 0.46 W/(m K), as a mean over directions. That and the figures below may be far off, and count as no values. In our tests, crystals that were too anharmonic mostly came out at 0.4 to 0.9 times their measured conductivities, but CuI at 4 times. The force constants were fitted to the forces in 70 randomly displaced supercells, with Born charges found by perturbation theory with r²SCAN.", "By direction, the solution came to 0.55 W/(m K) in the plane of a and b, and 0.28 along c. The lowest isn't settled, since much of it is tunnelling between modes, which this method overestimates across weakly bound layers or chains.", "The heat capacity is 1.87 MJ/(m³ K). In displacements as large as classical thermal motion's, the cubic forces are 24% of the harmonic ones. The strongest bonds set that figure, which says little of a loosely held atom. Over all the modes, most of which carry little heat, the phonons' widths are on average 25.4% of their frequencies, and would be 13.5% without four-phonon scattering. Four-phonon collisions make 37% of the scattering of those that carry the heat.", "Half of the heat is carried by phonons below 100 cm⁻¹, and nine tenths below 377, in a spectrum that reaches 602 and whose widest gap runs from 449 to 560. Half is carried by free paths of over 0.76 nm, in modes that hold 3.4% of the heat capacity. Half is carried by phonons that are faster than 1.6 km/s, and half by those that live longer than 0.51 ps. These medians follow whichever modes still carry the heat, so more scattering can raise them.", "By frequency, in steps of 100 cm⁻¹ from zero, the shares of the heat are 50, 10, 13, 17, 0 and 10%. By branch, counted from the lowest at each wavevector, the first 6 carry 12, 10, 5, 1, 3 and 1%, and the other 54 together 68%.", "These are the 8 modes with the largest shares of the heat on this mesh of 405 wavevectors, each with its number of equivalent wavevectors, its frequency, speed and lifetime, and their joint share: branch 2 at q = (1/9, 0, 1/5), ×12, 21 cm⁻¹, 2.4 km/s, 2.6 ps, 4.5%; branch 1 at q = (1/9, 0, 0), ×6, 12 cm⁻¹, 1.5 km/s, 9.2 ps, 4.1%; branch 1 at q = (1/9, 0, 1/5), ×12, 17 cm⁻¹, 1.6 km/s, 4.8 ps, 3.9%; branch 3 at q = (0, 0, 1/5), ×2, 16 cm⁻¹, 2.7 km/s, 7.9 ps, 2.7%; branch 1 at q = (0, 0, 1/5), ×2, 9 cm⁻¹, 1.6 km/s, 21 ps, 2.6%; branch 2 at q = (0, 0, 1/5), ×2, 9 cm⁻¹, 1.6 km/s, 21 ps, 2.6%; branch 2 at q = (1/9, 0, 0), ×6, 20 cm⁻¹, 2.4 km/s, 1.6 ps, 1.9%; branch 5 at q = (1/9, 0, 1/5), ×12, 34 cm⁻¹, 2.8 km/s, 0.46 ps, 1.1%. The modes nearest Γ also stand for the longer waves that the mesh misses, so their shares, and those of the lowest frequencies, depend on the mesh. The four-phonon rates are sampled at random, so the lifetime and share of a mode that is scattered mostly that way can be far off.", "It would be 28% higher without four-phonon scattering, the same with one isotope of each element, and the same by relaxation times, which treat every collision as resisting the flow. Tunnelling between modes gives 68% of it, or 0.31 W/(m K), which is left out of the shares of the heat above. Our own correction for the longest sound waves, which phono3py's mesh samples poorly, gives 3% of the conductivity. In grains of 100 nm, whose walls scatter every phonon, it is 0.45 W/(m K), or 98% as much. Of the heat in those grains, tunnelling aside, half is carried below 113 cm⁻¹ and nine tenths below 564, and the lowest three branches carry 24%. Tunnelling isn't calculated again for the mean values without four-phonon scattering, with one isotope of each element and in grains, but is held at 0.31 W/(m K).", "By the fitted force constants, the lowest optical mode at Γ is 28 cm⁻¹, moving the atoms mostly perpendicular to c, with 50% of its kinetic energy on Ag, 32% on S and 10% on P; and the lowest mode of the waves that double the cell, at A, is 20 cm⁻¹, moving the atoms mostly perpendicular to c, with 41% of its kinetic energy on S, 36% on Ag and 13% on P. Under 40 cm⁻¹ the fit can be off by tens of cm⁻¹, and can hide a weak instability.", "At 600 K its phonons are strongly damped. Heat then also shifts their frequencies, which is left out, and can change the value by a third or more.", "A separate calculation of its harmonic spectrum, by frozen waves, found no imaginary mode at its own wavevectors."]}, "run_times": {"this_property": ["Drawing of randomly displaced supercells: 1 s on 4 vCPUs (AMD EPYC).", "r²SCAN+rVV10 single point, 74 runs: from 10 s (60 atoms, 6 k-points) to 36 s (100 atoms, 8 k-points) on 16 vCPUs, summing to 25 min.", "r²SCAN DFPT permittivity and Born charges with their ground state (20 atoms, 48 k-points, further k-points of its own for the field's response): 28 s on 16 vCPUs (AMD EPYC).", "phono3py and FourPhonon, phonon Boltzmann transport with three-phonon scattering and randomly sampled four-phonon processes, after a fit of force constants to given forces (20 atoms, 405 three-phonon q-points): 4.6 min on 16 vCPUs (AMD EPYC).", "Together these used 8.0 vCPU-hours."]}}